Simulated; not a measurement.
{"formula": "Sr2Al7Ge", "space_group": "P4mm", "property": "Bader charges", "method": {"name": "r²SCAN, with Bader's analysis of the density", "program": "our DFT code", "known_error": "In our tests on over 100 crystals, our DFT code's and VASP's mean charges of an element differed by 0.01 e in the median, and by about 0.3 e at most, in perchlorates, where our DFT code's match a calculation with all the electrons."}, "notes": ["Sites are numbered by element in the order of the structure's list, and are given only where an element's atoms differ by 0.05 e or more.", "A Bader charge is not an oxidation state: in a salt it's usually smaller, and in an alloy it also counts how the atoms share the space.", "Our own script averages the atoms' charges, and gives any maximum of the density on a bond between two like atoms of a non-metal or metalloid to those atoms.", "Electrons between the atoms, as in an electride, count as an atom's unless the density has a maximum there."], "values": {"mean_charges_e": {"Sr": 1.35, "Al": -0.06, "Ge": -2.25}, "charges_of_unlike_sites_e": {"Al1": -0.55, "Al2": -0.33, "Al3": -0.18, "Al4": -0.11, "Al5": 0.42}, "mean_basin_volumes_Å3": {"Sr": 19.7, "Al": 20.9, "Ge": 34.3}}, "structure": {"cell": {"a": 4.482, "c": 10.954}, "sites": [["Sr", "1a", 0, 0, 0], ["Sr", "1b", 0.5, 0.5, 0.4976], ["Al", "1a", 0, 0, 0.3822], ["Al", "1a", 0, 0, 0.6229], ["Al", "1b", 0.5, 0.5, 0.1162], ["Al", "2c", 0.5, 0, 0.2483], ["Al", "2c", 0.5, 0, 0.752], ["Ge", "1b", 0.5, 0.5, 0.8829]], "relaxed_in": "r²SCAN", "starting_structure": "a calculated one from the Materials Project"}, "ground_state": {"method": "r²SCAN", "program": "our DFT code", "energy_above_hull_meV_per_atom": 34, "magnetic_order": "none"}, "run_times": {"this_property": ["Our DFT code, r²SCAN single point with Bader charges (10 atoms, 384 k-points): 25 s on 4 vCPUs (AMD EPYC)."]}}